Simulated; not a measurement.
{"formula": "KCuZrF7", "space_group": "Cmcm", "property": "Bader charges", "method": {"name": "r²SCAN+U (U = 3 eV on Cu), with Bader's analysis of the density", "program": "our DFT code", "known_error": "In our tests on over 100 crystals, our DFT code's and VASP's mean charges of an element differed by 0.01 e in the median, and by about 0.3 e at most, in perchlorates, where our DFT code's match a calculation with all the electrons."}, "notes": ["A Bader charge is not an oxidation state: in a salt it's usually smaller, and in an alloy it also counts how the atoms share the space.", "Our own script averages the atoms' charges, and gives any maximum of the density on a bond between two like atoms of a non-metal or metalloid to those atoms.", "The remaining notes are on the crystal's structure and ground state.", "In our tests on five chlorides and bromides, the gap in r²SCAN with a U was up to 1.5 eV too narrow. We have tested no fluoride, whose gap may be several eV too narrow.", "r²SCAN+U can choose the wrong magnetic order, or give one to a crystal that really has none."], "structure": {"cell": {"a": 8.272, "b": 12.761, "c": 10.089}, "sites": [["K", "8g", 0.2378, 0.0995, 0.25], ["Cu", "8f", 0, 0.1346, 0.5709], ["Zr", "8f", 0, 0.3658, 0.069], ["F", "4a", 0, 0, 0], ["F", "4c", 0, 0.9212, 0.25], ["F", "8f", 0, 0.2058, 0.1116], ["F", "8f", 0, 0.2776, 0.6147], ["F", "8f", 0, 0.4744, 0.6133], ["F", "8g", 0.1415, 0.365, 0.25], ["F", "16h", 0.2333, 0.373, 0.0136]], "relaxed_in": "r²SCAN+U (U = 3 eV on Cu)", "starting_structure": "a measured one from the Crystallography Open Database"}, "values": {"mean_charges_e": {"K": 0.92, "Cu": 1.46, "Zr": 2.88, "F": -0.75}, "mean_basin_volumes_Å3": {"K": 19.4, "Cu": 9.4, "Zr": 9.3, "F": 13.6}}, "ground_state": {"method": "r²SCAN+U", "program": "our DFT code", "energy_above_hull_meV_per_atom": 4, "magnetic_order": "antiferromagnetic"}, "run_times": {"this_property": ["Our DFT code, r²SCAN+U single point with Bader charges (40 atoms, 96 k-points, spin-polarised): 2.2 min on 16 vCPUs (AMD EPYC)."]}}